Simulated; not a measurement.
{"formula": "LiMnFeF6", "space_group": "P321", "property": "surface energy and band edges", "of": {"face": "(1 1 -2 0)", "terminations": ["Li, with 4 F at 0.35 Å beneath it as cut", "2 Mn, with 2 F at 0.11 Å beneath it as cut"]}, "method": {"name": "r²SCAN+U (U = 1.7 eV on Mn and 2.5 eV on Fe) on a slab", "program": "dft"}, "notes": ["The cut breaks 8.4 Li–F (1.97 to 2.15 Å) and 8.4 Mn–F (2.07 to 2.17 Å) bonds per nm², for the two new faces together.", "The slab's two sides differ, so its energy and stress are their means, and any pair of numbers is in the order of the terminations.", "With a U, the d or f electrons at a face may have several states, and no other was sought.", "The slab is bare and stoichiometric. A learned potential (PET-OMat) chose its cut.", "The remaining notes are on the crystal's structure and ground state.", "In our tests on five chlorides and bromides, the gap in r²SCAN with a U was up to 1.5 eV too narrow. We have tested no fluoride, whose gap may be several eV too narrow.", "r²SCAN+U can choose the wrong magnetic order, or give one to a crystal that really has none."], "caution": "Some of these results are doubtful; see the notes after them.", "values": {"mean_surface_energy_J_per_m2": null, "ionisation_energy_eV": null, "electron_affinity_eV": null}, "structure": {"cell": {"a": 8.715, "c": 4.721}, "sites": [["Li", "3e", 0.2959, 0, 0], ["Mn", "3f", 0.6367, 0, 0.5], ["Fe", "1b", 0, 0, 0.5], ["Fe", "2d", "1/3", "2/3", 0.9997], ["F", "6g", 0.0993, 0.8849, 0.7271], ["F", "6g", 0.1213, 0.5415, 0.7697], ["F", "6g", 0.2213, 0.7689, 0.2265]], "relaxed_in": "r²SCAN+U (U = 1.7 eV on Mn and 2.5 eV on Fe)", "starting_structure": "a calculated one from the Materials Project", "slab": {"atoms": 135, "thickness_A": 21.8, "surface_cell": {"a": 4.72, "b": 15.09, "gamma": 90.0}}}, "ground_state": {"method": "r²SCAN+U", "program": "dft", "energy_above_hull_meV_per_atom": 12, "magnetic_order": "ferrimagnetic"}, "notes_on_the_results": {"notes": ["As cut, the slab has an electric field inside, from a polar cut or from charge that passes between its sides, and it wasn't relaxed. Another termination of this face needn't have one. Such a field tilts a slab's levels, and makes its energy depend on its thickness. So its figures are unreliable, and none is given as a value.", "The remaining notes are on the crystal's structure and ground state.", "The crystal lies 12 meV per atom above another structure of this formula, one from the Materials Project in space group P321 too but with its atoms arranged differently."], "on_the_method": {"known_error": "None applies, since it gives no value."}}, "run_times": {"this_property": ["The learned potential PET-OMat, first guess at the structure, which DFT may not use (27 atoms): 7 s on 4 vCPUs (Intel Xeon).", "The learned potential PET-OMat, screening and relaxations of candidate slabs, 7 runs: from 12 s (at most 96 atoms) to 12 min (at most 200 atoms, 9 faces) on 16 vCPUs (AMD EPYC), summing to 24 min.", "r²SCAN+U single point, 13 runs (spin-polarised): from 22 s (54 atoms, 6 k-points, cell with vacuum) to 22 min (135 atoms, 48 k-points, cell with vacuum) on 16 vCPUs, summing to 69 min.", "r²SCAN+U single point, 4 runs (spin-polarised): from 35 s (27 atoms, 60 k-points) to 6.3 min (81 atoms, 10 k-points, cell with vacuum) on 4 vCPUs, summing to 9.0 min.", "r²SCAN+U single point, 3 runs (spin-polarised, cell with vacuum): from 13 min (135 atoms, 42 k-points) to 41 min (162 atoms, 36 k-points) on 32 vCPUs, summing to 84 min.", "r²SCAN+U single point, 2 runs (27 atoms, spin-polarised): 13 s (714 k-points) and 14 s (756 k-points) on one H100 GPU.", "r²SCAN+U relaxation in a fixed cell, 4 runs (8 k-points, spin-polarised, cell with vacuum): from 69 s (54 atoms, 6 steps) to 4.5 min (135 atoms, 6 steps) on 16 vCPUs, summing to 9.9 min.", "r²SCAN+U single point with band energies, 2 runs (bands at 22 k-points, spin-polarised, cell with vacuum): 2.6 min (81 atoms, 15 k-points) and 4.1 min (135 atoms, 10 k-points) on 16 vCPUs (AMD EPYC).", "r²SCAN+U single point with band energies (27 atoms, 36 k-points, bands at 1 k-point, spin-polarised): 33 s on 4 vCPUs (Intel Xeon).", "HSE06 single point with band energies (27 atoms, 36 k-points, bands at 5 k-points, spin-polarised): 1.9 min on 16 vCPUs (AMD EPYC).", "HSE06 single point, 2 runs (spin-polarised, cell with vacuum): 2.7 min (81 atoms, 3 k-points) and 2.9 min (54 atoms, 6 k-points) on 16 vCPUs (AMD EPYC).", "Together these used 77 vCPU-hours and 27 s of an H100.", "These runs were for 6 cuts of its faces together."]}}